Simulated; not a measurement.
{"property": "XPS core-level shifts at a defect", "host": "silicon", "formula": "Si", "space_group": "Fd-3m", "defect": "C on a site of Si next to Te on a site of Si", "symbol": "C_Si–Te_Si(0)", "charge": 0, "series": ["Core-level shifts of C in silicon", "Core-level shifts of Te in silicon", "Core-level shifts of the host's atoms around a guest on a site of Si next to Te on a site of Si in silicon"], "method": "Every value is calculated by DFT, and not measured, in the plane-wave PAW program VASP 6.6.1. The cell has 216 sites, on a lattice from r²SCAN in our DFT code, with one mean-value k-point, a cutoff of 410 eV and the PAW files C, Si_GW and Te_GW. The start is the lowest state of this charge in an earlier search of many sites, shapes and spins, in r²SCAN and HSE06. Its relaxation is in the meta-GGA r²SCAN, as a closed shell. That state's bonds, charges and core levels are used to choose at most three atoms, within 5.5 Å of the defect. On that structure, r²SCAN, the screened hybrid HSE06 and the GGA PBEsol give each one's binding energy as the difference of two total energies (ΔSCF), without and with a whole core hole. Its electron leaves the cell, the valence electrons relax, and the atoms and the other core electrons are held. The hole has no spin, and there is no spin–orbit coupling. Such an energy holds a constant of the PAW file, so only its shift is given, from a reference in the same supercell. Our own code aligns each cell with the perfect one by its far atoms' core levels, and takes out the potential of a charged defect's images, as Kumagai and Oba's point charges (Phys. Rev. B 89, 195205) in the crystal's calculated static permittivity. The warm-ups start from neutral atoms' density, which in a charged cell draws a harmless warning from VASP's mixer (BRMIX).", "definitions": "A positive shift is to a higher binding energy. It's that between two peaks of one sample, with one Fermi level, in the limit of few defects. A defect that moves the Fermi level also moves all the peaks together, which isn't counted. A charged defect's own potential is counted, with no screening by free carriers or by a nearby defect of the other sign. The initial-state part is from the Kohn–Sham core level in the ground state, and the screening part is the rest, which is negative where the electrons screen the hole better than at the reference. The final state is the one that an SCF with a closed shell reached, and there are no satellites, widths or intensities. Few atoms lie beside a dilute defect, so a shift doesn't show that its peak could be seen. A small v is a vacancy.", "lab_check": "This method missed its lab check, whose mark was a mean miss of 25%. On 36 shifts of a host's atom with one or two known bonds changed, r²SCAN's mean miss was 0.63 eV, or 56% of the measured shifts' mean size (59% in HSE06 and 52% in PBEsol). Of the 34 that were measured at 0.3 eV or more, it gave 33 the right sign and 1 almost no shift, but it gave the smaller shift of Si–H in silicon the wrong sign. All are lines of O, C, Si, Ge or As, so no metal's line was checked, and none was measured at a lone defect in a bulk crystal. They are of the same bond at a surface, at an interface or in a film, where its strain, screening and charge differ. Our shift was too large in 13 of the 14 where our defect was charged (mostly O–H), and too small in 15 of the 22 where it was neutral. On 6 shifts between two forms of a guest, mostly in heavily doped or implanted samples, r²SCAN's mean miss was 2.55 eV (89%), with every sign right. Most of that miss is from two shifts in SiO₂ between forms of opposite charge, which it made about 2.5 times too large.", "known_error": "In our tests in r²SCAN, a cell about twice as large moved 35 shifts at 16 charged defects by a mean 0.02 eV (1.5% of their mean size) and at most 0.08, and 12 shifts at 6 neutral ones by a mean 0.04 eV (6%) and at most 0.15, at a deep defect in silicon. A cutoff of 600 eV with harder PAW files for the light elements moved 20 shifts by a mean 0.01 eV (0.7%). Like atoms' core levels in the perfect cells differ by up to 0.04 eV, and mostly by under 0.01, so a shift of under 0.1 eV means little. Searching 61 defects again, with three times the random moves, found a lower state at 7 of their 183 stable charges (4%).", "notes": ["With one k-point, atoms that should be alike beside a deep defect in silicon can differ in their places and shifts, and the most shifted of them is the one given. ", "In our tests on a few gas molecules, the frozen core of this PAW file for Si made Si 2p shifts about 10% larger than all-electron ΔSCF's in PySCF with bonds to F or Cl, and about 20% with bonds to O."], "lines": [{"line": "C 1s", "atom": "C1", "which": "the defect's own C", "neighbours_in_r²SCAN": "3 Si at 1.87 to 1.88 Å", "against": "the line of C_Si(0) in the same crystal", "shift_eV": {"r²SCAN": -1.93, "HSE06": -2.04, "PBEsol": -1.71}, "agreement_between_methods": "The three methods agree on the sign. They span 0.33 eV, or 17% of their mean size.", "parts_in_r²SCAN_eV": {"initial_state": -1.69, "screening": -0.24}, "alignment_and_images_included_in_r²SCAN_eV": 0.04, "reference_sites_in_r²SCAN": [{"neighbours": "4 Si at 2.01 to 2.02 Å"}]}, {"line": "Te 3d", "atom": "Te2", "which": "the defect's own Te", "neighbours_in_r²SCAN": "3 Si at 2.58 Å and 1 C at 3.06 Å", "against": "the line of Te_Si(+2) in the same crystal", "shift_eV": {"r²SCAN": -1.35, "HSE06": -1.37, "PBEsol": -1.23}, "agreement_between_methods": "The three methods agree on the sign. They span 0.14 eV, or 11% of their mean size.", "parts_in_r²SCAN_eV": {"initial_state": -1.44, "screening": 0.09}, "alignment_and_images_included_in_r²SCAN_eV": -0.46, "reference_sites_in_r²SCAN": [{"neighbours": "4 Si at 2.62 Å"}]}, {"line": "Si 2p", "atom": "Si8", "which": "the Si whose bonds the defect changes most, or one of several such, which is on or near a site of its own, 2.6 Å from the nearest part of the defect", "neighbours_in_r²SCAN": "3 Si at 2.32 to 2.35 Å and 1 Te at 2.58 Å", "against": "the line of Si in the perfect crystal", "shift_eV": {"r²SCAN": 0.48, "HSE06": 0.52, "PBEsol": 0.42}, "agreement_between_methods": "The three methods agree on the sign. They span 0.10 eV, or 21% of their mean size.", "parts_in_r²SCAN_eV": {"initial_state": 0.57, "screening": -0.09}, "alignment_and_images_included_in_r²SCAN_eV": 0.01, "reference_sites_in_r²SCAN": [{"neighbours": "4 Si at 2.36 Å"}]}], "structure_in_r²SCAN": {"shape": "One C lies 0.74 Å from a 4-fold site of Si, with 3 Si at 1.87 to 1.88 Å. One Te lies on a 4-fold site of Si, with 3 Si at 2.58 Å and 1 C at 3.06 Å. Those two atoms are 3.06 Å apart.", "largest_force_eV_per_Å": 0.03, "triplet_above_the_closed_shell_at_this_structure_and_k_point_eV": 0.62, "nearest_and_most_shifted_atoms": {"columns": "atom, x, y and z (Å from the defect's middle), and initial-state shift (eV; C 1s, Si 2p and Te 3d) from its own site in the perfect crystal, or for one of the defect's own atoms from its reference", "rows": ["C1 -0.894 0.878 -0.878 -1.69", "Te2 0.894 -0.878 0.878 -1.44", "Si3 -1.725 -0.566 -1.721 +0.19", "Si4 -1.725 1.721 0.566 +0.19", "Si5 0.560 1.717 -1.717 +0.20", "Si6 2.422 -2.421 -0.510 +0.54", "Si7 2.423 0.510 2.421 +0.54", "Si8 -0.514 -2.411 2.410 +0.57", "Si9 -3.202 3.203 -0.486 -0.25", "Si10 -3.203 0.485 -3.203 -0.25", "Si11 -0.488 3.199 -3.199 -0.24", "Si12 -3.087 0.478 2.134 +0.04", "Si13 -3.087 -2.134 -0.479 +0.04", "Si14 -0.477 -2.135 -3.078 +0.05", "Si15 -0.477 3.078 2.135 +0.05", "Si16 2.128 0.472 -3.078 +0.05"]}, "references": {"C_Si(0)": "One C lies on a 4-fold site of Si, with 4 Si at 2.01 to 2.02 Å.", "Te_Si(+2)": "One Te lies on a 4-fold site of Si, with 4 Si at 2.62 Å."}, "primitive_cell_Å": ["0.0000 2.7221 -2.7221", "-2.7221 -2.7221 0.0000", "0.0000 2.7221 2.7221"], "supercell_matrix": [[-3, -6, -3], [-3, 0, 3], [-3, 0, -3]], "nearest_image_Å": 16.3}, "run_times": ["r²SCAN relaxation in VASP, with core levels and a triplet's single point, 2 runs (216 atoms): 1,312 to 1,356 s each on 16 vCPUs (AMD EPYC).", "r²SCAN relaxation of the perfect cell in VASP, with core levels and Bader charges (216 atoms): 645 s on 16 vCPUs (AMD EPYC).", "r²SCAN relaxation in VASP, with core levels, a triplet's single point and Bader charges (216 atoms): 1,351 s on 16 vCPUs (AMD EPYC).", "r²SCAN single point in VASP, and its Bader charges in critic2 (216 atoms): 600 s on 16 vCPUs (AMD EPYC).", "r²SCAN single points without a core hole and with each, in VASP, from a semilocal warm-up, 4 runs (216 atoms): 750 to 2,225 s each on 16 vCPUs (AMD EPYC).", "HSE06 single point without a core hole, in VASP, from a semilocal warm-up, 4 runs (216 atoms): 1,360 to 1,710 s each on 16 vCPUs (AMD EPYC).", "HSE06 single point with a core hole, in VASP, from a semilocal warm-up, 6 runs (216 atoms): 1,414 to 2,870 s each on 16 vCPUs (AMD EPYC).", "PBEsol single points without a core hole and with each, in VASP, from a semilocal warm-up, 4 runs (216 atoms): 412 to 1,375 s each on 16 vCPUs (AMD EPYC, Intel Xeon).", "PBEsol single point without a core hole, in VASP, from a semilocal warm-up (216 atoms): 205 s on 16 vCPUs (AMD EPYC)."]}